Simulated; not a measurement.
{"formula": "Rh3Ge2", "space_group": "P-3m1", "property": "plasma frequency and Fermi velocity", "method": {"name": "r²SCAN", "program": "The DFT code and BoltzTraP2 26.3.1", "known_error": "In our tests on 28 metals, its plasma frequencies missed the measured ones by 13% in the median and were mostly too high, most of all in the magnets Fe and FeSn, at 1.7 and 2.6 times the measured."}, "notes": ["BoltzTraP2 interpolated the bands from 336 irreducible k-points. The sums over the Fermi surface are at 300 K, without spin–orbit coupling. The plasma frequency is Drude's, unscreened. All electrons are taken to have one mean free path λ, which isn't calculated. Correlations that make electrons heavier are left out."], "structure": {"cell": {"a": 4.07, "c": 5.222}, "sites": [["Rh", "1a", 0, 0, 0], ["Rh", "2d", "1/3", "2/3", 0.3236], ["Ge", "2d", "1/3", "2/3", 0.7937]], "relaxed_in": "r²SCAN", "starting_structure": "a calculated one from the Open Quantum Materials Database"}, "values": {"plasma_frequency_eV": 5.22, "rms_fermi_velocity_1e5_m_per_s": 7.61, "resistivity_times_mean_free_path_1e-16_ohm_m2": 14.5, "lowest_plasma_frequency_eV": 5.04, "highest_plasma_frequency_eV": 5.31, "resistivity_times_mean_free_path_along_best_axis_1e-16_ohm_m2": 14.3, "resistivity_times_mean_free_path_along_worst_axis_1e-16_ohm_m2": 14.6}, "ground_state": {"method": "r²SCAN", "program": "dft", "energy_above_hull_meV_per_atom": 0, "magnetic_order": "none"}, "notes_on_the_results": {"notes": ["The plasma frequency is 5.31 eV in the ab plane and 5.04 along c, with a root mean square of 5.22. On their own k-mesh, these sums have 0.27 states per eV and atom at the Fermi level.", "The resistivity times λ is 14.6 × 10⁻¹⁶ Ω m² in the ab plane and 14.3 along c, with a harmonic mean of 14.5."]}, "run_times": {"this_property": ["r²SCAN single point with band energies, 3 runs (5 atoms, 800 k-points): from 10 s (bands at 101 k-points) to 14 s (bands at 336 k-points) on 4 vCPUs (AMD EPYC), summing to 37 s.", "BoltzTraP2, band interpolation and Boltzmann transport, 2 runs (5 atoms, 4 bands): 7 s (101 irreducible k-points) and 7 s (336 irreducible k-points) on 4 vCPUs (AMD EPYC).", "Together these used 3.4 vCPU-minutes."]}}